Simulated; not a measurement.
{"formula": "La6Ag2Zn", "space_group": "P-3m1", "property": "plasma frequency and Fermi velocity", "method": {"name": "r²SCAN", "program": "The DFT code and BoltzTraP2 26.3.1", "known_error": "In our tests on 28 metals, its plasma frequencies missed the measured ones by 13% in the median and were mostly too high, most of all in the magnets Fe and FeSn, at 1.7 and 2.6 times the measured."}, "notes": ["BoltzTraP2 interpolated the bands from 1748 irreducible k-points. The sums over the Fermi surface are at 300 K, without spin–orbit coupling. The plasma frequency is Drude's, unscreened. All electrons are taken to have one mean free path λ, which isn't calculated. Correlations that make electrons heavier are left out."], "structure": {"cell": {"a": 5.531, "c": 10.362}, "sites": [["La", "2c", 0, 0, 0.3139], ["La", "2d", "1/3", "2/3", 0.1101], ["La", "2d", "1/3", "2/3", 0.4974], ["Ag", "2d", "1/3", "2/3", 0.8017], ["Zn", "1a", 0, 0, 0]], "relaxed_in": "r²SCAN", "starting_structure": "a calculated one from the Alexandria database"}, "values": {"plasma_frequency_eV": 3.03, "rms_fermi_velocity_1e5_m_per_s": 3.42, "resistivity_times_mean_free_path_1e-16_ohm_m2": 19.7, "lowest_plasma_frequency_eV": 2.77, "highest_plasma_frequency_eV": 3.16, "resistivity_times_mean_free_path_along_best_axis_1e-16_ohm_m2": 18.1, "resistivity_times_mean_free_path_along_worst_axis_1e-16_ohm_m2": 23.8}, "ground_state": {"method": "r²SCAN", "program": "dft", "energy_above_hull_meV_per_atom": 59, "magnetic_order": "none"}, "notes_on_the_results": {"notes": ["The plasma frequency is 3.16 eV in the ab plane and 2.77 along c, with a root mean square of 3.03. On their own k-mesh, these sums have 0.92 states per eV and atom at the Fermi level.", "The resistivity times λ is 18.1 × 10⁻¹⁶ Ω m² in the ab plane and 23.8 along c, with a harmonic mean of 19.7."]}, "run_times": {"this_property": ["r²SCAN single point with band energies (9 atoms, 196 k-points, bands at 44 k-points): 19 s on 4 vCPUs (AMD EPYC).", "r²SCAN single point with band energies, 9 runs (9 atoms, 196 k-points): from 13 s (bands at 261 k-points) to 35 s (bands at 874 k-points) on 16 vCPUs, summing to 3.2 min.", "BoltzTraP2, band interpolation and Boltzmann transport, 5 runs (9 atoms, 8 bands): from 3 s (44 irreducible k-points) to 20 s (1,748 irreducible k-points) on 4 vCPUs (AMD EPYC), summing to 36 s.", "Together these used 55 vCPU-minutes."]}}